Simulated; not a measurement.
{"formula": "Ra4UN4", "space_group": "C2/m", "property": "relaxed structure and formation energy", "method": {"name": "r²SCAN+rVV10", "program": "dft", "known_error": "On compounds of Pa to Cm in our tests, with or without rVV10, it missed over 50 measured formation enthalpies by 0.07 to 0.08 eV per atom and 147 volumes by 2.2% on average."}, "notes": ["DFT took every step of the relaxation. No distortion of lower symmetry was looked for, except any that an order of spins or orbitals brings, so the crystal may be unstable against one.", "The values with spin–orbit coupling rest on a further run, with no atom moved and the spins started along c. All the others leave it out. With Pa to Cm we haven't tested the coupling's effect on the formation energy against measurement, and it can differ much between functionals and between programs.", "The hull is built from a list of measured and predicted phases of these elements, in the same method. Most of those were relaxed by a learned potential and then loosely by DFT, which in a few left the potential's cell as it was.", "In our tests the cohesive energies of Th to Cm missed by up to 1 eV per atom.", "The states at the Fermi level are averaged over about 0.1 eV.", "A label such as Ra1 counts that element's sites, in the structure's order.", "The formation energy is relative to bcc Ra, α-U and N₂ molecules.", "Our list of phases has no other structure of this formula, so none was compared.", "Nearly all the compounds of Ra from which the hull is built are copies of like elements' compounds, so a missing competing phase is likelier than usual.", "In our tests against measurement, r²SCAN bound U₂N₃ too strongly, by 0.12 to 0.15 eV per atom, though it had UN's formation energy right.", "Radium and uranium have no stable isotopes, so this crystal is radioactive."], "caution": "Some of these results are doubtful; see the notes after them.", "values": {"formation_energy_eV_per_atom": -0.904, "energy_above_hull_meV_per_atom": 0, "cohesive_energy_eV_per_atom": 4.45, "band_gap_eV": 0.0, "states_at_fermi_level_per_eV_per_atom": 0.3, "unenhanced_sommerfeld_coefficient_mJ_per_K2_per_mol_of_atoms": 0.7, "density_g_per_cm3": 7.93, "volume_Å3_per_atom": 27.88, "magnetic_order": "ferromagnetic", "kind_of_order_is_decided_in_this_method": false, "net_moment_μB_per_formula_unit": 0.35, "formation_energy_with_spin_orbit_eV_per_atom": -0.929, "band_gap_with_spin_orbit_eV": 0.0, "dimensions_of_bonding": 2, "is_polar": false, "nearest_neighbours_Å": {"U–N": 2.01, "Ra–N": 2.69}, "neighbours": {"Ra1": "5 N (1 at 2.79, 2 at 2.83 and 2 at 3.11 Å)", "Ra2": "3 N (2 at 2.69 and 1 at 2.86 Å) [RaN₃, with angles of 69 and 90°]", "U": "6 N (2 at 2.01 and 4 at 2.41 Å, the nearest two 180° apart) [UN₆ octahedron, uneven bonds, angles 76 to 104°]", "N1": "1 U at 2.01 Å and 4 Ra (2 at 2.69 and 2 at 2.83 Å)", "N2": "2 U at 2.41 Å (104° apart) and 4 Ra (1 at 2.79, 1 at 2.86 and 2 at 3.11 Å)"}, "shortest_distances_of_other_pairs_Å": {"Ra–Ra": 3.68, "U–U": 3.79, "Ra–U": 3.84}, "lowest_mixture_of_other_formulas": [{"formula": "Ra2N", "space_group": "R-3m", "share_of_atoms": 0.528, "formation_energy_eV_per_atom": -0.428, "structure_is_by_analogy": true}, {"formula": "Ra3U4N9", "space_group": "R-3m", "share_of_atoms": 0.444, "formation_energy_eV_per_atom": -1.444, "structure_is_by_analogy": true}, {"formula": "RaN2", "space_group": "C2/c", "share_of_atoms": 0.028, "formation_energy_eV_per_atom": -0.618, "structure_is_by_analogy": true}], "energy_above_that_mixture_meV_per_atom": -19}, "structure": {"cell": {"a": 13, "b": 3.792, "c": 11.006, "beta": 112.32}, "sites": [["Ra", "4i", 0.222, 0, 0.834], ["Ra", "4i", 0.4247, 0, 0.6747], ["U", "2a", 0, 0, 0], ["N", "4i", 0.1218, 0, 0.1802], ["N", "4i", 0.4157, 0, 0.0611]], "relaxed_in": "r²SCAN+rVV10", "before_relaxation": {"source": "a guess, made by putting other elements into another crystal's structure, with its cell estimated from like compounds, by learned potentials and a fit to DFT's volumes", "space_group": "C2/m", "cell": {"a": 13.69, "b": 3.775, "c": 10.75, "beta": 117.76}, "sites": [["Ra", "4i", 0.2246, 0, 0.8374], ["Ra", "4i", 0.4228, 0, 0.6761], ["U", "2a", 0, 0, 0], ["N", "4i", 0.1259, 0, 0.1859], ["N", "4i", 0.417, 0, 0.0651]]}}, "notes_on_the_results": {"notes": ["Through its 5 N, Ra1 shares edges with 5 Ra and 3 U, and corners with 5 Ra (Ra–N–Ra 85 to 166°) and 2 U. Through its 3 N, Ra2 shares edges with 1 Ra and 2 U, and corners with 7 Ra (Ra–N–Ra 85 to 166°). Through its 6 N, U shares edges with 10 Ra and 2 U, and corners with 4 Ra.", "The strongest bonds, judged by their lengths, form layers, and the shortest contact between those is Ra–Ra at 4.93 Å.", "The relaxed crystal is itself among the listed phases, one built by analogy with a form of Ba₄UN₄.", "The magnetic order is undecided, since no order with opposed spins was tried. DFT often gives a metal weak moments that the real one lacks, so this one's may not be real.", "Its electrons could fill whole bands, but these overlap the next by at least 0.98 eV. DFT can miss strong correlation in the 5f bands of uranium, so the real states at the Fermi level may be quite different.", "Its states at the Fermi level have no value with spin–orbit coupling, since the ground state and the further runs with it and without it don't all have the same net moment, which may or may not be the coupling's doing."]}, "run_times": {"relaxation_and_ground_state": ["r²SCAN+rVV10 single point, 2 runs (9 atoms): 62 s (144 k-points, light settings) and 2.9 min (36 k-points, spin-polarised) on 4 vCPUs (Intel Xeon).", "r²SCAN+rVV10 single point, 2 runs (9 atoms, 144 k-points, spin-polarised, light settings): 23 to 42 s each on 16 vCPUs (Intel Xeon).", "r²SCAN+rVV10 relaxation, 3 runs (9 atoms, spin-polarised): from 3.0 min (400 k-points, 2 steps) to 6.2 min (180 k-points, 13 steps) on 16 vCPUs (Intel Xeon), summing to 13 min.", "r²SCAN+rVV10 single point with band energies (9 atoms, 400 k-points, bands at 262 k-points, spin-polarised): 3.0 min on 16 vCPUs (Intel Xeon).", "r²SCAN+rVV10 single point with density of states (9 atoms, 108 k-points, 864-point k-mesh for the density of states, spin-polarised): 83 s on 16 vCPUs (Intel Xeon).", "r²SCAN+rVV10+SOC single point with density of states (9 atoms, 108 k-points, 864-point k-mesh for the density of states): 6.9 min on 16 vCPUs (Intel Xeon).", "Together these used 7.0 vCPU-hours."]}}